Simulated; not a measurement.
{"formula": "K3CaPu2O9", "space_group": "P-3m1", "property": "relaxed structure and formation energy", "method": {"name": "r²SCAN", "program": "dft", "known_error": "On compounds of Pa to Cm in our tests, with or without rVV10, it missed over 50 measured formation enthalpies by 0.07 to 0.08 eV per atom and 147 volumes by 2.2% on average."}, "notes": ["A learned potential took the relaxation's first steps, and DFT finished it. No distortion of lower symmetry was looked for, except any that an order of spins or orbitals brings, so the crystal may be unstable against one.", "The values with spin–orbit coupling rest on a further run, with no atom moved and the spins started along c. All the others leave it out. With Pa to Cm we haven't tested the coupling's effect on the formation energy against measurement, and it can differ much between functionals and between programs.", "The hull is built from a list of measured and predicted phases of these elements, in the same method. Most of those were relaxed by a learned potential and then loosely by DFT, which in a few left the potential's cell as it was.", "In our tests the cohesive energies of Th to Cm missed by up to 1 eV per atom.", "The density takes Pu's mass number as 244.", "A label such as K1 counts that element's sites, in the structure's order.", "The formation energy is relative to bcc K, fcc Ca, distorted δ-Pu (not its usual form, antiferromagnetic in r²SCAN, unlike the real metal) and O₂ molecules.", "Our list of phases has no other structure of this formula, so none was compared.", "A partly filled 5f shell has several states in r²SCAN, and a calculation can end in one that is up to 0.1 eV per atom above the lowest, with another gap and another ranking of the magnetic orders.", "The moments on plutonium are the spins alone, without the orbital moment, which opposes the spin and is usually as large or larger. The real moments on plutonium, and their order, may be quite different, or they may vanish.", "Plutonium has no stable isotope, so this crystal is radioactive.", "With spin–orbit coupling a gap in r²SCAN is usually too narrow, so it needn't be nearer the real one than the gap without.", "r²SCAN can choose the wrong magnetic order, or give one to a crystal that really has none."], "structure": {"cell": {"a": 6.015, "c": 7.385}, "sites": [["K", "1a", 0, 0, 0], ["K", "2d", "1/3", "2/3", 0.3419], ["Ca", "1b", 0, 0, 0.5], ["Pu", "2d", "1/3", "2/3", 0.835], ["O", "3e", 0.5, 0, 0], ["O", "6i", 0.1791, 0.8209, 0.6844]], "relaxed_in": "r²SCAN", "before_relaxation": {"source": "a calculated one from the Alexandria database", "space_group": "P-3m1", "cell": {"a": 6.074, "c": 7.463}, "sites": [["K", "1a", 0, 0, 0], ["K", "2d", "1/3", "2/3", 0.3427], ["Ca", "1b", 0, 0, 0.5], ["Pu", "2d", "1/3", "2/3", 0.8372], ["O", "3e", 0.5, 0, 0], ["O", "6i", 0.1794, 0.8206, 0.6852]]}}, "values": {"formation_energy_eV_per_atom": -2.549, "energy_above_hull_meV_per_atom": 24, "cohesive_energy_eV_per_atom": 4.99, "band_gap_eV": 0.58, "gap_is_direct": false, "least_direct_gap_eV": 0.76, "density_g_per_cm3": 5.67, "volume_Å3_per_atom": 15.43, "magnetic_order": "ferrimagnetic", "kind_of_order_is_decided_in_this_method": true, "net_moment_μB_per_formula_unit": 1.0, "formation_energy_with_spin_orbit_eV_per_atom": -2.622, "band_gap_with_spin_orbit_eV": 0.46, "dimensions_of_bonding": 3, "is_polar": false, "nearest_neighbours_Å": {"Pu–O": 1.95, "Ca–O": 2.31, "K–O": 2.99}, "neighbours": {"K1": "12 O (6 at 2.99 and 6 at 3.01 Å) [KO₁₂ cuboctahedron]", "K2": "12 O (3 at 3.00, 6 at 3.02 and 3 at 3.06 Å) [KO₁₂ cuboctahedron]", "Ca": "6 O at 2.31 Å [CaO₆ octahedron]", "Pu": "6 O (3 at 1.95 and 3 at 2.12 Å) [PuO₆ octahedron]", "O1": "2 Pu at 2.12 Å (180° apart) and 4 K (2 at 3.01 and 2 at 3.06 Å)", "O2": "1 Pu at 1.95 Å, 1 Ca at 2.31 Å and 4 K (1 at 2.99, 1 at 3.00 and 2 at 3.02 Å)"}, "shortest_distances_of_other_pairs_Å": {"K–Pu": 3.64, "K–Ca": 3.66}, "lowest_mixture_of_other_formulas": [{"formula": "K4CaPu3O12", "space_group": "Im-3m", "share_of_atoms": 0.807, "formation_energy_eV_per_atom": -2.662, "structure_is_by_analogy": true}, {"formula": "Ca3PuO6", "space_group": "R-3", "share_of_atoms": 0.088, "formation_energy_eV_per_atom": -3.146, "structure_is_by_analogy": true}, {"formula": "KO2", "space_group": "P2_1/c", "share_of_atoms": 0.063, "formation_energy_eV_per_atom": -0.941, "structure_is_from": "the Materials Project"}, {"formula": "K5PuO6", "space_group": "C2/m", "share_of_atoms": 0.042, "formation_energy_eV_per_atom": -2.114, "structure_is_from": "Alexandria"}], "energy_above_that_mixture_meV_per_atom": 24}, "notes_on_the_results": {"notes": ["Through its 6 O, Ca shares corners with 6 Pu. Through its 6 O, Pu shares corners with 3 Ca and 3 Pu (Pu–O–Pu 180°). That count leaves out K.", "A distortion to a lower symmetry strains the crystal by up to 0.3% and shifts atoms by up to 0.09 Å, which is averaged out in the structure that is given. Before that averaging, half of Pu has 6 O (3 at 1.96, 2 at 2.16 and 1 at 2.22 Å) and half has 6 O at 1.94 to 2.08 Å.", "The band gap is indirect, from M to Γ. Both edges of the gap belong to the majority spin. The least direct gap within one spin lies at a point near k = (0, 0.33, 0.28). r²SCAN puts the filled 5f levels of plutonium too high and the empty ones too low, so the real gap may be much wider than r²SCAN's, as it was by 1.5 to 2 eV in our tests of three dioxides. Here k is in the reciprocal axes of the conventional cell.", "Spin–orbit coupling changes the gap by at most a third, and on average narrows the direct gaps by under a third of the least one, so the bands are taken not to be inverted by it."]}, "run_times": {"relaxation_and_ground_state": ["The learned potential PET-OMat, first guess at the structure, which DFT may not use (15 atoms): 8 s on 4 vCPUs (AMD EPYC).", "r²SCAN single point, 5 runs (15 atoms): from 16 s (144 k-points, light settings) to 88 s (144 k-points, spin-polarised, light settings) on 4 vCPUs (Intel Xeon), summing to 3.4 min.", "r²SCAN single point, 43 runs (spin-polarised): from 14 s (30 atoms, 72 k-points, light settings) to 9.4 min (60 atoms, 60 k-points, light settings) on 16 vCPUs, summing to 56 min.", "r²SCAN single point (60 atoms, 60 k-points, spin-polarised, light settings): 13 min on 32 vCPUs (Intel Xeon).", "r²SCAN relaxation, 6 runs (spin-polarised): from 40 s (15 atoms, 144 k-points, 4 steps) to 13 min (15 atoms, 90 k-points, 22 steps) on 16 vCPUs (Intel Xeon), summing to 28 min.", "r²SCAN single point with band energies, 3 runs (15 atoms, spin-polarised): from 35 s (64 k-points, bands at 18 k-points) to 3.0 min (160 k-points, bands at 169 k-points) on 16 vCPUs (Intel Xeon), summing to 4.4 min.", "r²SCAN+SOC single point with band energies, 2 runs (15 atoms, 64 k-points): 5.2 min (bands at 18 k-points) and 14 min (with a search for the band edges over many further k-points) on 16 vCPUs (Intel Xeon).", "Together these used 36 vCPU-hours."]}}